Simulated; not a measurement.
{"formula": "Sr2Bi2Ti2OF2", "space_group": "I4/mmm", "property": "surface energy and work function", "of": {"face": "(0 0 1)", "terminations": ["Bi, with Ti2O at 2.10 Å beneath it as cut", "Sr, with 2 F at 1.38 Å beneath it as cut"]}, "method": {"name": "r²SCAN on a slab", "program": "dft", "known_error": "In our r²SCAN tests on four faces of Fe and Ni, work functions were 0.25 to 1.0 eV too low, and Fe's mean surface energy matched measurement; other magnets' are untested."}, "notes": ["Those differ slightly, which adds to the error of any difference between the runs, and can by itself fail a check.", "The slab was started in the crystal's magnetic order, and no other was tried at the face.", "The surface stress is rough: in our test on one face of a metal, it went from 0.8 to 1.9 N/m with the mesh and the thickness.", "The moments are sizes, for each element's outermost atoms, however deep those lie. Each is within a sphere whose radius is about 0.4 of its atom's shortest bond, so a change in that bond at the face changes the value by that alone.", "The cut breaks 23.4 Sr–Bi (3.48 Å) bonds per nm², for the two new faces together.", "The slab's two sides differ, so its energy and stress are their means, and any pair of numbers is in the order of the terminations.", "The slab is bare and stoichiometric. A learned potential (PET-OMat) chose its cut and starting positions, from which r²SCAN relaxed it, with its middle held. A reconstruction may have been missed, and no other thickness was tried.", "The values leave out spin–orbit coupling.", "The remaining notes are on the crystal's structure and ground state.", "Without a U, r²SCAN can turn an insulating oxide or halide with moments into a metal.", "r²SCAN can give a metal moments that are too large, or that the real one lacks, and can choose the wrong order."], "caution": "The crystal's structure or ground state is in some doubt; see the notes after the results.", "values": {"mean_surface_energy_J_per_m2": 1.05, "work_function_eV": [4.77, 3.29], "mean_tensile_surface_stress_averaged_over_directions_N_per_m": 1.2, "outer_atoms_move_out_from_slab_middle_A": [{"Bi": 0.04}, {"Sr": 0.01}], "moment_within_spheres_of_topmost_atoms_μB": [{"Ti": {"least": 0, "greatest": 0.47}}, {"Ti": {"least": 0, "greatest": 0.47}}], "their_moment_within_spheres_in_the_crystal_μB": [{"Ti": 0.49}, {"Ti": 0.49}]}, "structure": {"cell": {"a": 4.135, "c": 21.483}, "sites": [["Sr", "4e", 0, 0, 0.1856], ["Bi", "4e", 0, 0, 0.4022], ["Ti", "4c", 0, 0.5, 0], ["O", "2a", 0, 0, 0], ["F", "4d", 0, 0.5, 0.25]], "relaxed_in": "r²SCAN", "starting_structure": "a calculated one from the Materials Project", "slab": {"atoms": 18, "thickness_A": 10.7, "surface_cell": {"a": 4.17, "b": 8.21, "gamma": 90.0}}}, "ground_state": {"method": "r²SCAN", "program": "dft", "energy_above_hull_meV_per_atom": 0, "magnetic_order": "antiferromagnetic"}, "notes_on_the_results": {"notes": ["Another cut of this face gives 0.9 J/m², as the mean of its two sides.", "The remaining notes are on the crystal's structure and ground state.", "In its magnetic order, a distortion strains the crystal by up to 0.8% and shifts atoms by up to 0.06 Å, which is averaged out in the structure that is given.", "Spin–orbit coupling takes the ground state's density of states at the Fermi level from 0.06 to 0.01 per eV per atom."]}, "run_times": {"this_property": ["The learned potential PET-OMat, first guess at the structure, which DFT may not use (18 atoms): 10 s on 4 vCPUs (AMD EPYC).", "The learned potential PET-OMat, screening and relaxations of candidate slabs, 4 runs: from 43 s (at most 96 atoms, 1 face) to 3.0 min (at most 96 atoms, 9 faces) on 16 vCPUs, summing to 6.1 min.", "r²SCAN relaxation in a fixed cell, 5 runs (spin-polarised, cell with vacuum): from 51 s (18 atoms, 45 k-points, 5 steps) to 5.5 min (36 atoms, 36 k-points, 6 steps) on 16 vCPUs (AMD EPYC), summing to 15 min.", "r²SCAN single point, 3 runs (36 atoms, spin-polarised): from 17 min (49 k-points, cell with vacuum) to 73 min (390 k-points) on 16 vCPUs (AMD EPYC), summing to 1.9 h.", "r²SCAN single point (72 atoms, 39 k-points, spin-polarised, cell with vacuum): 22 min on 32 vCPUs (AMD EPYC).", "r²SCAN single point, 6 runs (spin-polarised): from 97 s (18 atoms, 91 k-points, cell with vacuum) to 4.9 min (36 atoms, 65 k-points, cell with vacuum) on 16 vCPUs (AMD EPYC), summing to 23 min.", "r²SCAN single point (36 atoms, 7×7×7 k-mesh, spin-polarised): 3.2 min on 32 vCPUs (AMD EPYC).", "r²SCAN relaxation in a fixed cell, 2 runs (spin-polarised, cell with vacuum): 23 min (36 atoms, 25 k-points, 4 steps) and 2.6 h (72 atoms, 18 k-points, 8 steps) on 16 vCPUs (AMD EPYC).", "Together these used 102 vCPU-hours.", "These runs were for 6 cuts of its faces together."]}}